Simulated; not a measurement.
{"formula": "Sr5As3H", "space_group": "P6_3/mcm", "property": "surface energy and band edges", "of": {"face": "(1 0 -1 1)", "terminations": ["Sr (out of Sr2H), with As at 0.74 Å beneath it as cut", "SrH (out of Sr2H), with As at 0.74 Å beneath it as cut"]}, "method": {"name": "r²SCAN+rVV10 on a slab", "program": "dft"}, "notes": ["The cut shares one plane's atoms unevenly between the two sides, and a face that ends in a whole plane can have very different values.", "The cut breaks 10.7 Sr–As (3.07 to 3.27 Å) and 5.3 Sr–H (2.84 Å) bonds per nm², besides 6.4 Sr–As (3.75 Å) contacts, for the two new faces together.", "The slab's two sides differ, so its energy and stress are their means, and any pair of numbers is in the order of the terminations.", "The slab is bare and stoichiometric. A learned potential (PET-OMat) chose its cut."], "caution": "Some of these results are doubtful; see the notes after them.", "values": {"mean_surface_energy_J_per_m2": null, "ionisation_energy_eV": null, "electron_affinity_eV": null}, "structure": {"cell": {"a": 8.932, "c": 7.053}, "sites": [["Sr", "4d", "1/3", "2/3", 0], ["Sr", "6g", 0.249, 0, 0.25], ["As", "6g", 0.6083, 0, 0.25], ["H", "2b", 0, 0, 0]], "relaxed_in": "r²SCAN+rVV10", "starting_structure": "a measured one from the Crystallography Open Database", "slab": {"atoms": 54, "thickness_A": 15.6, "surface_cell": {"a": 8.93, "b": 11.38, "gamma": 66.9}}}, "ground_state": {"method": "r²SCAN+rVV10", "program": "dft", "energy_above_hull_meV_per_atom": 0, "magnetic_order": "none"}, "notes_on_the_results": {"notes": ["As cut, the slab has an electric field inside, from a polar cut or from charge that passes between its sides, and it wasn't relaxed. Another termination of this face needn't have one. Such a field tilts a slab's levels, and makes its energy depend on its thickness. So its figures are unreliable, and none is given as a value.", "The remaining notes are on the crystal's structure and ground state.", "At its size, the gap in r²SCAN+rVV10 is typically 20 to 40% too narrow, by our tests, and can be under half the real one."], "on_the_method": {"known_error": "None applies, since it gives no value."}}, "run_times": {"this_property": ["The learned potential PET-OMat, first guess at the structure, which DFT may not use (18 atoms): 9 s on 4 vCPUs (AMD EPYC).", "The learned potential PET-OMat, screening and relaxations of candidate slabs, 3 runs (at most 128 atoms): from 1.7 min (1 face) to 7.5 min (12 faces) on 16 vCPUs (AMD EPYC), summing to 11 min.", "r²SCAN+rVV10 relaxation in a fixed cell, 6 runs (cell with vacuum): from 29 s (36 atoms, 6 k-points, 5 steps) to 2.0 min (108 atoms, 4 k-points, 5 steps) on 16 vCPUs (AMD EPYC), summing to 8.0 min.", "r²SCAN+rVV10 single point, 16 runs: from 15 s (72 atoms, 2 k-points, cell with vacuum) to 3.7 min (54 atoms, 35 k-points, cell with vacuum) on 16 vCPUs (AMD EPYC), summing to 18 min.", "r²SCAN+rVV10 single point, 2 runs (18 atoms): 18 s (30 k-points) and 42 s (80 k-points) on 4 vCPUs.", "r²SCAN+rVV10 single point with band energies, 3 runs (cell with vacuum): from 2.4 min (54 atoms, 16 k-points, bands at 20 k-points) to 5.0 min (108 atoms, 6 k-points, bands at 14 k-points) on 16 vCPUs (AMD EPYC), summing to 12 min.", "r²SCAN+rVV10 single point with band energies, 2 runs (18 atoms, bands at 1 k-point): 8 s (3×3×3 k-mesh) and 12 s (36 k-points) on 4 vCPUs.", "HSE06 single point with band energies (18 atoms, 36 k-points, bands at 1 k-point): 31 s on 16 vCPUs (AMD EPYC).", "HSE06 single point, 3 runs (cell with vacuum): from 82 s (36 atoms, 6 k-points) to 4.7 min (72 atoms, 2 k-points) on 16 vCPUs (AMD EPYC), summing to 8.3 min.", "Together these used 15 vCPU-hours.", "These runs were for 5 cuts of its faces together."]}}